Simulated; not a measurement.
{"series": "Loss of I from PIZ2 as a radical, in the gas", "what_changes": "the ligand Z, which stays", "about": "These values are gathered from the members' own records, and the series may have further members that aren't given here. A pair of members is compared in the methods that have both. The methods disagree on it if two put it in opposite orders, each by more than any stated margin, and it's otherwise too close to tell if one is within that margin. Signs are counted likewise. A percentage is null where the mean size is within the margin. Agreement between methods doesn't show that they're right.", "quantities": [{"quantity": "the reaction's enthalpy at 298 K, in kJ/mol", "methods_and_checks": ["Single points, in Gaussian bases, on PBE0-D3(BJ) structures, with shared vibrational and spin–orbit terms. CCSD(T) is in a triple-zeta basis, with MP2's correction to quadruple zeta. A member may never have been made. The check that follows covers only the members that are marked as within it. On 36 measured main-group bond enthalpies (nearly all to H, halogens or alkyls, and none of them to Ga or In), ωB97M-V is off by a mean of 10 kJ/mol (3.1%), and passes the marks that were set beforehand."], "members": [{"member": "PH2I (Z = H)", "note": "It's within the check.", "ωB97M-V": 204.5, "PBE0-D3(BJ)": 212.2, "r²SCAN-D4": 203.4, "ωB97M(2)": 211.5, "CCSD(T)": 205.0}, {"member": "PMe2I (Z = Me)", "note": "It's within the check.", "ωB97M-V": 221.5, "PBE0-D3(BJ)": 227.3, "r²SCAN-D4": 219.4, "ωB97M(2)": 231.2, "CCSD(T)": 226.0}, {"member": "PCl2I (Z = Cl)", "note": "It's within the check.", "ωB97M-V": 177.8, "PBE0-D3(BJ)": 187.3, "r²SCAN-D4": 183.2, "ωB97M(2)": 187.6, "CCSD(T)": 183.4}, {"member": "PI3 (Z = I)", "note": "It's within the check.", "ωB97M-V": 171.6, "PBE0-D3(BJ)": 180.6, "r²SCAN-D4": 173.9, "ωB97M(2)": 181.8, "CCSD(T)": 177.0}], "agreement": {"margin": 4.0, "all methods": {"on_each_member's_sign": {"agree": 4, "disagree": 0}, "on_each_pair's_order": {"agree": 6, "disagree": 0}}, "PBE0-D3(BJ) against ωB97M-V": {"on_each_member's_sign": {"agree": 4, "disagree": 0}, "on_each_pair's_order": {"agree": 6, "disagree": 0}, "mean_difference": 8.0, "mean_absolute_difference_as_percent_of_the_mean_size": 4.1, "mean_absolute_difference_in_changes_between_members_as_percent_of_their_mean_size": 7.0}, "r²SCAN-D4 against ωB97M-V": {"on_each_member's_sign": {"agree": 4, "disagree": 0}, "on_each_pair's_order": {"agree": 6, "disagree": 0}, "mean_difference": 1.12, "mean_absolute_difference_as_percent_of_the_mean_size": 1.4, "mean_absolute_difference_in_changes_between_members_as_percent_of_their_mean_size": 14.7}, "ωB97M(2) against ωB97M-V": {"on_each_member's_sign": {"agree": 4, "disagree": 0}, "on_each_pair's_order": {"agree": 6, "disagree": 0}, "mean_difference": 9.17, "mean_absolute_difference_as_percent_of_the_mean_size": 4.7, "mean_absolute_difference_in_changes_between_members_as_percent_of_their_mean_size": 5.5}, "CCSD(T) against ωB97M-V": {"on_each_member's_sign": {"agree": 4, "disagree": 0}, "on_each_pair's_order": {"agree": 6, "disagree": 0}, "mean_difference": 4.0, "mean_absolute_difference_as_percent_of_the_mean_size": 2.1, "mean_absolute_difference_in_changes_between_members_as_percent_of_their_mean_size": 9.2}}}, {"quantity": "the length of the bond that breaks, in Å", "methods_and_checks": ["Relaxed in PBE0-D3(BJ), in the DFT code. On 33 measured gas-phase bond lengths, PBE0-D3(BJ) is off by a mean of 0.009 Å (0.5%), and passes the marks that were set beforehand."], "members": [{"member": "PH2I (Z = H)", "PBE0-D3(BJ)": 2.447}, {"member": "PMe2I (Z = Me)", "PBE0-D3(BJ)": 2.461}, {"member": "PCl2I (Z = Cl)", "PBE0-D3(BJ)": 2.451}, {"member": "PI3 (Z = I)", "PBE0-D3(BJ)": 2.448}]}]}